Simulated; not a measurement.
{"formula": "Cd3ZnBr8", "space_group": "R-3m", "property": "one free layer's structure and bands, and the energy to peel it off the crystal", "method": {"name": "r²SCAN+rVV10, with HSE06 for the gap that is marked so", "program": "dft", "known_error": "In our tests its exfoliation energies lay within the wide scatter of measurements for three crystals and 35% under the one measurement for a fourth, the gaps of 11 monolayers were on average a fifth narrower than tunnelling spectra give on a substrate (which itself narrows them), and the ionisation energies of three dichalcogenides were within 0.15 eV of the usual values on a substrate, so that with the narrow gaps their affinities came out 0.4 to 0.6 eV too large, while wide-gap BN's ionisation energy was 1.5 eV too small. Those tests were all without HSE06."}, "notes": ["The layer's values leave out spin–orbit coupling.", "The shortest contact between the crystal's layers is Br–Br.", "The layer was relaxed with about 14 Å of vacuum between its images, keeping its symmetry, and wasn't tested for distortions or unstable vibrations. Its cell is converged to about 0.3% by its stress, with any steps made between relaxations in fixed cells.", "The space group and the ground state are the bulk crystal's, as are the sizes of the errors in the later notes, though their warnings about the method hold for the layer too.", "The remaining notes are on the crystal's structure and ground state.", "The gap of a halide in r²SCAN+rVV10 is typically 25 to 35% too narrow, by our tests."], "caution": "Some of these results are doubtful; see the notes after them.", "values": {"exfoliation_energy_meV_per_Å2": 12.5, "exfoliation_energy_meV_per_atom": 55, "layer_band_gap_eV": 4.01, "layer_gap_is_direct": true, "layer_valence_top_at": "Γ", "layer_conduction_bottom_at": "Γ", "layer_band_gap_hse06_eV": 4.61, "layer_ionisation_energy_eV": 7.52, "layer_electron_affinity_eV": 3.51, "layer_magnetic_order": "none", "layer_thickness_between_outermost_nuclei_Å": 3.18, "layer_strain_when_freed_percent": 0.0, "layer_spacing_in_the_crystal_Å": 6.28, "shortest_contact_between_layers_Å": 3.84}, "structure": {"free_layer": {"layer_group_in_its_standard_setting": "p-3m1", "cell": {"a": 7.847, "b": 7.847, "gamma": 120.0}, "columns": ["element", "x", "y", "height_Å"], "atoms": [["Cd", 0.0, 0.5, 0.0], ["Cd", 0.5, 0.0, 0.0], ["Cd", 0.5, 0.5, 0.0], ["Zn", 0.0, 0.0, 0.0], ["Br", 0.3333, 0.6667, -1.59], ["Br", 0.3177, 0.1588, -1.527], ["Br", 0.8411, 0.1588, -1.527], ["Br", 0.8411, 0.6823, -1.527], ["Br", 0.1588, 0.3177, 1.527], ["Br", 0.1588, 0.8411, 1.527], ["Br", 0.6823, 0.8411, 1.527], ["Br", 0.6667, 0.3333, 1.59]], "relaxed_in": "r²SCAN+rVV10"}, "bulk_crystal": {"cell": {"a": 7.847, "c": 18.841}, "sites": [["Cd", "9d", 0.5, 0, 0.5], ["Zn", "3b", 0, 0, 0.5], ["Br", "6c", 0, 0, 0.2503], ["Br", "18h", 0.1589, 0.8411, 0.5811]], "relaxed_in": "r²SCAN+rVV10", "starting_structure": "a calculated one from the Alexandria database"}}, "ground_state": {"method": "r²SCAN+rVV10", "program": "dft", "energy_above_hull_meV_per_atom": 18, "magnetic_order": "none"}, "notes_on_the_results": {"notes": ["Where the edges lie is less sure than the gap, since other valleys may come close.", "In HSE06, by the DFT code, at the same positions and without spin–orbit coupling, the layer's gap is 4.61 eV, direct or nearly so. The crystal's gap in HSE06 is 4.10 eV."]}, "run_times": {"this_property": ["r²SCAN+rVV10 single point, 8 runs (12 atoms): from 10 s to 23 s (both of those: 45 k-points) on 4 vCPUs (Intel Xeon), summing to 1.9 min.", "r²SCAN+rVV10 relaxation in a fixed cell, 2 runs (12 atoms, 9 k-points, cell with vacuum, 4 steps): 19 to 26 s each on 4 vCPUs (Intel Xeon).", "r²SCAN+rVV10 single point with band energies, 2 runs (12 atoms, 9 k-points, cell with vacuum): 12 s (bands at 37 k-points) and 12 s (bands at 36 k-points) on 16 vCPUs (Intel Xeon).", "r²SCAN+rVV10 single point with band energies (12 atoms, 9 k-points, bands at 12 k-points, cell with vacuum): 25 s on 4 vCPUs (Intel Xeon).", "HSE06 single point with band energies (12 atoms, 9 k-points, bands at 4 k-points, cell with vacuum): 20 s on 32 vCPUs (Intel Xeon).", "HSE06 single point with band energies (12 atoms, 16 k-points, bands at 3 k-points): 12 s on 16 vCPUs (Intel Xeon).", "Together these used 33 vCPU-minutes."]}}